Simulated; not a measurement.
{"formula": "NaMg4(AsO4)3", "space_group": "I-42d", "property": "band gap", "method": {"name": "HSE06, without phonons or spin–orbit coupling, but for the values that name the coupling", "program": "dft", "known_error": "In our tests on crystals other than halides to which it gave 4 to 6 eV, HSE06 missed 14 measured band gaps by 0.4 eV on average, nearly always too narrow, and 28 edges of absorption by as much, either way."}, "notes": ["HSE06's band edges were sought on its k-mesh, at points where the ground state's bands lie at or near their edges, and where its own levels pointed to a narrower gap. So a place that symmetry doesn't fix is usually taken from those bands, and is only rough.", "Coordinates of k are in the reciprocal axes of the conventional cell."], "structure": {"cell": {"a": 6.81, "c": 19.163}, "sites": [["Na", "4a", 0, 0, 0], ["Mg", "8c", 0, 0, 0.2708], ["Mg", "8d", 0.2572, 0.25, 0.125], ["As", "4b", 0, 0, 0.5], ["As", "8d", 0.845, 0.25, 0.125], ["O", "16e", 0.0077, 0.2034, 0.1906], ["O", "16e", 0.0461, 0.224, 0.3491], ["O", "16e", 0.0579, 0.2068, 0.5441]], "relaxed_in": "r²SCAN", "starting_structure": "a measured one from the Crystallography Open Database"}, "values": {"band_gap_eV": 5.61, "gap_type": "indirect", "valence_top_at": "near k = (0.47, 0.43, 0.5)", "conduction_bottom_at": "Γ", "least_direct_gap_eV": 5.72, "least_direct_gap_at": "Γ", "band_gap_with_spin_orbit_eV": 5.61}, "ground_state": {"method": "r²SCAN", "program": "dft", "energy_above_hull_meV_per_atom": 0, "band_gap_eV": 4.38, "magnetic_order": "none"}, "notes_on_the_results": {"notes": ["Spin–orbit coupling doesn't change the gap in r²SCAN on this structure, and so is taken not to change HSE06's."]}, "run_times": {"this_property": ["HSE06 single point with band energies (40 atoms, 16 k-points, bands at 3 k-points): 61 s on 16 vCPUs (AMD EPYC).", "r²SCAN+SOC single point with band energies (40 atoms, 32 k-points, with a search for the band edges over many further k-points): 2.3 min on 16 vCPUs (AMD EPYC).", "Together these used 53 vCPU-minutes.", "Of these, the runs added for a study of the band edges with spin–orbit coupling (methods run: r²SCAN+SOC) used 37 vCPU-minutes.", "A calculation may also rest on runs that weren't added for it."]}}